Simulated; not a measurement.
{"title": "Selective deposition: a molecule's loss from a full layer of SiMe₂(NMe₂)₂ [bis(dimethylamino)dimethylsilane] on bare Ru(0001), by NH₃ [ammonia]", "notation": "A star marks what is bound to the surface. Where an atom or a bond is called the face's, it may be the layer's.", "scope": "Only a few sorts of loss were searched, and “the by-product” is whatever leaves the layer. The co-reactant has to react within the layer. Any that splits elsewhere on the metal and diffuses in is left out. No other isomer of what leaves was searched.", "series": [{"series": "Selective deposition: a molecule's loss from a layer of SiMe₂(NMe₂)₂ [bis(dimethylamino)dimethylsilane] on each surface, by NH₃ [ammonia]", "what_changes": "the surface"}, {"series": "Selective deposition: a molecule's loss from a layer of each inhibitor on bare Ru(0001), by NH₃ [ammonia]", "what_changes": "the inhibitor"}, {"series": "Selective deposition: a molecule's loss from a layer of SiMe₂(NMe₂)₂ [bis(dimethylamino)dimethylsilane] on bare Ru(0001), by each co-reactant", "what_changes": "the co-reactant"}], "method": {"slab": "The slab was cut from the bulk crystal, with 4 atomic layers. The lowest 2 are held at the bulk's places. Its pattern was then repeated in a wider cell. It carries a layer of SiC₆H₁₇N₂ from SiMe₂(NMe₂)₂, held by C–Ru and N–Ru bonds (SiMe₂(NMe₂)₂ → SiC₆H₁₇N₂* + ½ H₂), with 3 in the cell, or 1.9 per nm². Learned potentials proposed that packing, and it's full by our own criterion. For each sort of loss up to three molecules were tried, from the half that the potential finds better held (or the nearest pairs, for a disulfide), and the easiest is given. A weaker one may go sooner, and the last ones later. For this record DFT relaxed all but the 50 held atoms of the slab's 178 (Ru₁₀₀Si₃C₁₈H₅₁N₆), in a periodic cell of 13.49 by 13.49 Å at 120° (1.57 nm²) that is 27.5 Å high.", "dft": "Plane-wave PAW DFT, with a cutoff of 510 eV (around which the plane waves fade out), a 2×2 mesh of k-points shifted from Γ by 0.5 and 0.5 of a step, Gaussian smearing of 0.2 eV and a dipole correction. Each gas is one molecule in a box, at the same cutoff. Structures were converged on r²SCAN+rVV10's own forces, to 0.03 eV/Å unless a doubt says otherwise, by our optimiser, in which a learned potential only chooses the next point. Each energy is then a single point with a search for lower electronic states, magnetic ones included. The values in optB88-vdW, rev-vdW-DF2 and RPBE are such single points on r²SCAN+rVV10's structures, and not those methods' own minima or saddles. RPBE has no dispersion term, so can put a state that dispersion binds, as it does a large adsorbed molecule, far too high.", "search_for_poses": "The bound state is the lowest unreacted one that the searches for reactions met, so only places near the reacting sites were tried.", "search_for_reactions": "The sorts of reaction were chosen by rule, from the molecule's groups and the face's sites. Each was searched with the potential PET-MAD (PET-MAD-S 1.6, learned from r²SCAN without spin), with D3(BJ) added, from many docked starts at a few sites of each kind, by climbing from half-made bonds and by driving them. DFT followed the likeliest paths of the likeliest sorts, going by their tops and by how firmly their products are held. A product is its own path's, and a lower one may lie at another site. A saddle has a negative curvature in DFT, and was followed down on both sides. No barrier was searched for between the gas, the bound state and a path's own start. A lower path, or another reaction altogether, may exist.", "warnings": "The optimiser's points go through the program's interface for dynamics, which can warn of a trajectory's energy whenever the search jumps to an unrelated structure. A real change of electronic state at a given structure shows against its single point, and is then listed as a doubt.", "states": "All of these are r²SCAN+rVV10's, unless a key names another method. An atom's number is its place in the cell, and a bonded neighbour is any atom within about 1.3 times the sum of the covalent radii, which at a saddle can be a mere contact. Energies count from the surface before the step, with any arriving gas far away. An imaginary wavenumber is from DFT's curvature along a direction that the optimiser's model gave, so its size is a lower limit. Where a molecule has no bound empty level, its LUMO is a state of its box. A d band's centre is taken from 10 eV below the Fermi level to 5 eV above. The dipole is the whole cell's, and is positive where its positive end is on top. Lists of vibrations hold the other atoms still, and so can give a smaller imaginary one. Positions are those of the molecule and the atoms that hold it, with the vacuum along +z."}, "known_errors": ["This method's transition states missed our check against measurements: r²SCAN+rVV10 put 18 of 19, mostly of small molecules on silicon and metals, lower against the gas than experiments do, and was off by 0.38 eV on average (76% of their mean size, or 3.7 decades in a rate at 250 °C), and rev-vdW-DF2 by 0.30 eV (59%). A second check judged r²SCAN+rVV10's mean errors by pass marks that we fixed beforehand. Its measurements are mostly of small molecules, and its desorptions mostly of weakly bound ones, near 200 K. The 55 free-energy barriers to desorption from metals were 22% off, mostly too high, which passes, but is no better than guessing one value for all (rev-vdW-DF2 was 30% off, mostly too low, and misses). Without Au and Ag r²SCAN+rVV10's error is 32%, which would miss. The 31 on bare oxides and graphite were 18% off, which passes (rev-vdW-DF2 was 29% off, and misses). The 20 prefactors of desorption were 1.5 decades off, mostly too high, which only just passes, but is no better than guessing one value for all. The 16 free-energy barriers to a first reaction on metals were 26% off, mostly too low, which misses (rev-vdW-DF2 was 26% off, mostly too low, and misses). The 14 free-energy barriers to a layer's decomposition on metals were 51% off, mostly too high, which misses, and is no better than guessing one value for all (rev-vdW-DF2 was 50% off, and misses). The worst was four times too high, in a perfect layer that left its fragments no free site, and 3 more layers gave no value. The 10 chances that a precursor reacts at a collision were 4.2 decades off, too high in 8, which misses, and is no better than guessing one value for all (rev-vdW-DF2 was 4.0 decades off, too high in 8, and misses). About half of those references are our estimates from the dose that saturates a face, whereas the calculation is for its best site. The 12 chances that H₂ or CH₄ reacts at a collision with a metal were 1.6 decades off, too high in 12, which passes (rev-vdW-DF2 was 1.0 decades off, too high in 10, and passes). The 43 full layers' densities were 27% off, which misses. On metals the outcome was right for 42 of 43 molecules that react on heating, and 18 of 27 that leave whole, which misses. Another 5 of its slowest cases hadn't ended. No rate was checked for a precursor of Mo, Ru or Hf, on a native oxide, or for any precursor on a layer.", "Outside the rates, energies are electronic ones, extrapolated to no smearing, with no zero-point, thermal or entropy terms and no spin–orbit coupling. They hold for this slab and coverage, and the slab's size wasn't varied for this case.", "The layer is one small, perfect patch, and its neighbours' rearranging adds noise to every energy. A molecule beside a gap, a step or an earlier loss may go much sooner. One that has made further bonds to the face or to its neighbours, which this layer leaves out, may go much later.", "These are calculated steps on ideal slabs, and no forecast of whether or where a film grows, even where the methods agree. A rule that we built on such steps called 22 of 50 published cases of selective deposition rightly (44%), where always saying “no selectivity” gets 25."], "doubts": ["Some of these results are doubtful; see the notes after them."], "binding": {"reference": "The binding counts from another form of the surface, 0.08 eV below the prepared one in r²SCAN+rVV10, which was met in this search, so that the surface's own rearrangement isn't taken for binding. “The surface alone” below is that form, whose levels and dipole can differ from the prepared one's.", "value": {"quantity": "adsorption energy, which is negative where it binds. With its sign turned it's the barrier to desorption, if none lies in the way of adsorption", "eV": {"r²SCAN+rVV10": -0.56, "optB88-vdW": -0.46, "rev-vdW-DF2": -0.44, "RPBE": 0.34}, "agreement": "The slab's 3 methods with dispersion agree on the sign, and span 0.12 eV, or 21% of r²SCAN+rVV10's value. RPBE, without dispersion, has the opposite sign to r²SCAN+rVV10."}, "held_by": "1 bond between its N and the face's Ru", "shortest_distances_Å": {"its N to the face's Ru": 2.22}, "states": {"the surface alone": {"bonded_neighbours_Å": {"Ru93": "9 Ru at 2.55 to 2.70"}, "bader_charges_e": {"Ru93": -0.05}, "work_function_eV": 2.96, "d_band_centres_from_the_fermi_level_eV": {"Ru93": -1.7}, "dipole_e_Å": 1.91}, "the free molecule": {"bonded_neighbours_Å": {"N179": "H181 1.01, H180 1.01, H182 1.01", "H182": "N179 1.01"}, "bader_charges_e": {"N179": -1.05, "H182": 0.35}, "homo_lumo_gap_eV": {"r²SCAN+rVV10": 6.23}}, "the bound molecule": {"bonded_neighbours_Å": {"Ru93": "N179 2.22, 9 Ru at 2.59 to 2.73", "N179": "H182 1.01, H180 1.01, H181 1.02, Ru93 2.22", "H182": "N179 1.01"}, "bader_charges_e": {"Ru93": 0.12, "N179": -1.08, "H182": 0.4, "sum over the atoms from the gas": 0.09}, "work_function_eV": 2.76, "dipole_e_Å": 2.08}}, "vibrations": {"method": "r²SCAN+rVV10, harmonic, with imaginary wavenumbers written as negative", "moving_atoms": "H3N", "zero_point_energy_less_the_reactants_eV": 0.11, "wavenumbers_per_cm": [3558, 3541, 3415, 1626, 1604, 1125, 555, 523, 325, 252, 227, 133]}, "positions_Å": "Ru93 2.67 7.81 12.36; N179 2.42 8.01 14.55; H180 2.17 7.12 14.97; H181 3.28 8.34 14.98; H182 1.70 8.69 14.74"}, "reactions": [{"sort": "the group's replacement by the co-reactant", "equation": "C₆H₁₇N₂Si* + NH₃ → SiMe₂(NMe₂)₂ + NH₂*", "reacting_bonds": {"where_the_path's_search_began": "at a Ru atom bonded to nine Ru, for the first molecule that was tried", "bonds_to_form": ["H180–C106"], "bonds_to_break": ["N179–H180"], "pairs_that_the_search_drew_together": ["N179–Ru89"], "bonds_free_to_break_or_stay": ["C106–Ru88", "N110–Ru83", "N119–Ru87"]}, "outcome": "One saddle was found on the path.", "reference": "Its energies count from another form of the surface, 0.08 eV below the prepared one in r²SCAN+rVV10.", "values": [{"quantity": "barrier, from the bound molecule to the highest saddle", "eV": {"r²SCAN+rVV10": 1.17, "optB88-vdW": 1.17, "rev-vdW-DF2": 1.14, "RPBE": 1.01}, "agreement": "The slab's 3 methods with dispersion span 0.03 eV, or 3% of r²SCAN+rVV10's value."}, {"quantity": "energy of the highest saddle, from the reactants apart", "eV": {"r²SCAN+rVV10": 0.61, "optB88-vdW": 0.7, "rev-vdW-DF2": 0.7, "RPBE": 1.35}, "agreement": "The slab's 3 methods with dispersion agree on the sign, and span 0.09 eV, or 15% of r²SCAN+rVV10's value. RPBE, without dispersion, has the same sign as r²SCAN+rVV10."}, {"quantity": "reaction energy with all the products on the surface, from the reactants apart", "eV": {"r²SCAN+rVV10": -0.37, "optB88-vdW": -0.38, "rev-vdW-DF2": -0.29, "RPBE": 0.29}, "agreement": "The slab's 3 methods with dispersion agree on the sign, and span 0.09 eV, or 24% of r²SCAN+rVV10's value. RPBE, without dispersion, has the opposite sign to r²SCAN+rVV10."}, {"quantity": "reaction energy with the by-product in the gas, from the reactants apart", "eV": {"r²SCAN+rVV10": 0.84, "optB88-vdW": 0.67, "rev-vdW-DF2": 0.56, "RPBE": -1.72}, "agreement": "The slab's 3 methods with dispersion agree on the sign, and span 0.28 eV, or 33% of r²SCAN+rVV10's value. RPBE, without dispersion, has the opposite sign to r²SCAN+rVV10."}, {"quantity": "desorption energy of the by-product, which includes the surface's relaxation afterwards, with no barrier searched for", "eV": {"r²SCAN+rVV10": 1.21, "optB88-vdW": 1.05, "rev-vdW-DF2": 0.85, "RPBE": -2.01}, "agreement": "The slab's 3 methods with dispersion agree on the sign, and span 0.36 eV, or 30% of r²SCAN+rVV10's value. RPBE, without dispersion, has the opposite sign to r²SCAN+rVV10."}], "notes": ["The search met a form of the surface 0.08 eV below the one that it began from, and energies count from the lower. A state that doesn't share that form may be too high by about as much."], "states": [{"state": "the path's start", "is": "a minimum", "energy_eV": -0.48, "lengths_Å": {"H180–C106": 2.99, "N179–H180": 1.02, "N179–Ru89": 3.66, "C106–Ru88": 2.15, "N110–Ru83": 2.29, "N119–Ru87": 2.33}, "other_bonds_since_the_reactants": "Ru93–N179 formed"}, {"state": "the saddle", "is": "a saddle", "energy_eV": 0.61, "lengths_Å": {"H180–C106": 1.35, "N179–H180": 1.36, "N179–Ru89": 3.5, "C106–Ru88": 2.49, "N110–Ru83": 2.33, "N119–Ru87": 2.35}, "angles_deg": {"N179–H180–C106": 168, "Ru88–C106–H180": 80}, "imaginary_wavenumber_per_cm": 1325, "bonded_neighbours_Å": {"Ru83": "N110 2.33, 9 Ru at 2.62 to 2.77", "Ru87": "N119 2.35, 9 Ru at 2.62 to 2.77", "Ru88": "C106 2.49, 9 Ru at 2.59 to 2.77", "Ru89": "9 Ru at 2.53 to 2.76", "C106": "H107 1.10, H108 1.14, H180 1.35, Si101 1.81, Ru88 2.49", "N110": "C109 1.46, C111 1.48, Si101 1.80, Ru83 2.33", "N119": "C120 1.48, C118 1.48, Si101 1.80, Ru87 2.35", "N179": "H181 1.02, H182 1.02, Ru93 2.11", "H180": "C106 1.35"}, "bader_charges_e": {"Ru83": 0.08, "Ru87": 0.07, "Ru88": 0.05, "Ru89": -0.03, "C106": -1.21, "N110": -1.42, "N119": -1.41, "N179": -1.12, "H180": 0.39}, "work_function_eV": 2.85, "dipole_e_Å": 2.0, "other_bonds_since_the_reactants": "Ru93–N179 formed"}, {"state": "the path's end", "is": "a minimum", "energy_eV": -0.37, "lengths_Å": {"H180–C106": 1.09, "N179–H180": 3.94, "N179–Ru89": 3.96, "C106–Ru88": 3.31, "N110–Ru83": 2.38, "N119–Ru87": 2.39}, "bonded_neighbours_Å": {"Ru83": "N110 2.38, 9 Ru at 2.64 to 2.74", "Ru87": "N119 2.39, 9 Ru at 2.64 to 2.75", "Ru88": "9 Ru at 2.55 to 2.73", "Ru89": "9 Ru at 2.54 to 2.73", "C106": "H107 1.09, H180 1.09, H108 1.10, Si101 1.85", "N110": "C109 1.47, C111 1.48, Si101 1.79, Ru83 2.38", "N119": "C118 1.48, C120 1.48, Si101 1.79, Ru87 2.39", "N179": "H182 1.01, H181 1.01, Ru93 2.10, Ru98 2.14", "H180": "C106 1.09"}, "bader_charges_e": {"Ru83": 0.06, "Ru87": 0.06, "Ru88": -0.07, "Ru89": -0.06, "C106": -0.81, "N110": -1.43, "N119": -1.43, "N179": -1.12, "H180": 0.01}, "work_function_eV": 2.79, "dipole_e_Å": 2.06, "other_bonds_since_the_reactants": "Ru93–N179 and Ru98–N179 formed"}, {"state": "the surface after the step", "is": "a minimum", "lengths_Å": {"N179–Ru89": 3.97}, "bonded_neighbours_Å": {"Ru83": "9 Ru at 2.57 to 2.71", "Ru87": "9 Ru at 2.57 to 2.70", "Ru88": "9 Ru at 2.57 to 2.71", "Ru89": "9 Ru at 2.54 to 2.73", "N179": "H182 1.01, H181 1.01, Ru93 2.10, Ru98 2.14"}, "bader_charges_e": {"Ru83": -0.09, "Ru87": -0.08, "Ru88": -0.09, "Ru89": -0.05, "N179": -1.12}, "work_function_eV": 3.37, "dipole_e_Å": 1.56, "other_bonds_since_the_reactants": "Ru93–N179 and Ru98–N179 formed"}, {"state": "the leaving gas", "is": "a molecule of SiC₆H₁₈N₂", "lengths_Å": {"H180–C106": 1.09}, "bonded_neighbours_Å": {"C106": "H107 1.09, H108 1.09, H180 1.09, Si101 1.87", "N110": "C109 1.45, C111 1.45, Si101 1.72", "N119": "C118 1.45, C120 1.45, Si101 1.72", "H180": "C106 1.09"}, "bader_charges_e": {"C106": -0.73, "N110": -1.53, "N119": -1.53, "H180": 0.0}, "homo_lumo_gap_eV": {"r²SCAN+rVV10": 4.7}}], "vibrations_at_its_top": {"method": "r²SCAN+rVV10, harmonic, with imaginary wavenumbers written as negative", "moving_atoms": "C6H20N3Si", "zero_point_energy_less_the_reactants_eV": -0.11, "wavenumbers_per_cm": [3526, 3425, 3182, 3155, 3100, 3092, 3017, 3014, 3008, 3005, 3004, 2999, 2967, 2955, 2948, 2947, 2904, 2872, 2479, 1566, 1524, 1507, 1483, 1475, 1472, 1468, 1460, 1451, 1449, 1440, 1437, 1423, 1417, 1392, 1384, 1380, 1369, 1267, 1228, 1225, 1162, 1159, 1126, 1106, 1101, 1094, 1026, 1015, 931, 926, 916, 847, 787, 749, 747, 710, 685, 671, 660, 604, 539, 498, 490, 458, 440, 416, 408, 402, 365, 348, 304, 296, 290, 276, 268, 261, 247, 234, 205, 188, 181, 164, 155, 151, 140, 122, 104, 85, 77, -1329]}, "positions_Å": {"the saddle": "Ru83 5.41 3.08 12.39; Ru87 6.77 5.50 12.40; Ru88 4.01 5.44 12.34; Ru89 1.32 5.46 12.27; Ru93 2.69 7.80 12.35; Si101 5.45 4.71 15.33; C102 5.63 4.64 17.20; H103 4.80 4.07 17.63; H104 6.56 4.18 17.55; H105 5.59 5.64 17.62; C106 3.81 5.28 14.82; H107 3.07 5.13 15.62; H108 3.43 4.54 14.05; C109 7.11 2.59 14.95; N110 5.74 3.04 14.70; C111 4.85 2.08 15.37; H112 7.24 1.55 14.61; H113 7.82 3.22 14.41; H114 7.38 2.63 16.02; H115 4.94 1.10 14.90; H116 3.81 2.40 15.29; H117 5.12 1.98 16.44; C118 8.05 5.71 15.39; N119 6.73 5.82 14.73; C120 6.28 7.20 15.02; H121 7.98 5.98 16.45; H122 8.75 6.39 14.90; H123 8.46 4.71 15.32; H124 5.35 7.43 14.49; H125 7.06 7.90 14.70; H126 6.10 7.35 16.10; N179 2.82 7.75 14.46; H180 3.45 6.56 14.64; H181 3.27 8.57 14.86; H182 1.89 7.68 14.88", "the surface after the step": "Ru83 5.40 3.10 12.31; Ru87 6.74 5.45 12.31; Ru88 4.06 5.46 12.30; Ru89 1.38 5.47 12.28; Ru93 2.69 7.80 12.35; Ru98 1.41 10.09 12.36; N179 2.14 8.95 14.02; H181 2.90 9.25 14.62; H182 1.45 8.50 14.61"}}], "rates": {"about": "Rates are by transition-state theory, from each named method's energies on r²SCAN+rVV10's structures, with a value for each temperature. The spread is the range of the methods' logarithms. rev-vdW-DF2 and optB88-vdW are close kin, so their agreement shows little. Gases are ideal, with their translation, rigid rotation, symmetry number and spin. Calculated vibrations are r²SCAN+rVV10's harmonic ones, of the whole molecule and of the surface's light atoms that it engages. A small imaginary one counts as real, and any under 50 cm⁻¹ is raised to that. Every site is taken to cover 0.2 nm², to match the calculated one, to ignore its neighbours and to trap each molecule that strikes it while it's empty. Desorption follows from that by detailed balance. “At once” marks a constant over kT/h, about 10¹³ s⁻¹, where this theory fails and no spread is given. A reaction's rate is how fast an unreacted site is converted for good, if that were its only reaction. A layer's group that leaves as a molecule counts as lost only once it's in the gas. The rate includes the wait for a molecule, so it can't exceed the collisions, and methods that all reach that limit may still differ on the barrier. Tunnelling, other conformers and a weakly bound molecule's free gliding are left out, so the spread isn't the whole error. These are single steps on an ideal face, and not rates of growth.", "celsius": [150, 250, 350, 450], "gas_pressure_Pa": 10, "log10_collisions_with_a_site_per_second": [4.8, 4.7, 4.7, 4.7], "the_whole_molecule": {"vibrations": "calculated", "entropy_of_adsorption_J_per_mol_K_at_250_C_and_1_bar": -149, "desorption": {"log10_prefactor_per_second_at_250_C": 16.3, "arrhenius_activation_energy_eV_at_250_C": {"r²SCAN+rVV10": 0.43}, "log10_rate_constant_per_second": {"r²SCAN+rVV10": [11.2, 12.2, 12.8, "at once"], "rev-vdW-DF2": [12.6, "at once", "at once", "at once"], "optB88-vdW": [12.3, "at once", "at once", "at once"], "spread": [1.4, null, null, null]}}, "log10_share_of_sites_taken_if_it_did_not_react": {"r²SCAN+rVV10": [-6.4, -7.4, -8.1, -8.6], "rev-vdW-DF2": [-7.8, -8.6, -9.1, -9.4], "optB88-vdW": [-7.5, -8.3, -8.9, -9.2], "spread": [1.4, 1.2, 1.0, 0.8]}}, "reactions": [{"equation": "C₆H₁₇N₂Si* + NH₃ → SiMe₂(NMe₂)₂ + NH₂*", "vibrations": "calculated", "over_its_transition_state_from_the_bound_molecule": {"log10_prefactor_per_second_at_250_C": 13.0, "arrhenius_activation_energy_eV_at_250_C": {"r²SCAN+rVV10": 0.97, "rev-vdW-DF2": 0.94, "optB88-vdW": 0.97}, "log10_rate_constant_per_second": {"r²SCAN+rVV10": [1.5, 3.7, 5.2, 6.3], "rev-vdW-DF2": [1.8, 4.0, 5.4, 6.5], "optB88-vdW": [1.5, 3.7, 5.2, 6.3], "spread": [0.3, 0.3, 0.2, 0.2]}}, "log10_reverse_rate_constant_per_second": {"r²SCAN+rVV10": [2.9, 4.7, 6.0, 7.0], "rev-vdW-DF2": [2.8, 4.7, 6.0, 7.0], "optB88-vdW": [1.8, 3.9, 5.3, 6.3], "spread": [1.1, 0.8, 0.7, 0.7]}, "desorption_of_its_by_product": {"log10_prefactor_per_second_at_250_C": 21.3, "arrhenius_activation_energy_eV_at_250_C": {"r²SCAN+rVV10": 1.15, "optB88-vdW": 0.99}, "log10_rate_constant_per_second": {"r²SCAN+rVV10": [7.5, 10.2, 11.9, "at once"], "rev-vdW-DF2": [11.8, "at once", "at once", "at once"], "optB88-vdW": [9.5, 11.7, "at once", "at once"], "spread": [4.3, null, null, null]}}, "log10_chance_that_a_colliding_molecule_reacts_before_it_leaves": {"r²SCAN+rVV10": [-9.7, -8.5, -7.6, -7.0], "rev-vdW-DF2": [-10.7, -9.4, -8.4, -7.6], "optB88-vdW": [-10.8, -9.4, -8.4, -7.6], "spread": [1.1, 0.9, 0.8, 0.6]}, "log10_rate_per_site_per_second": {"r²SCAN+rVV10": [-4.9, -3.7, -2.9, -2.3], "rev-vdW-DF2": [-6.0, -4.6, -3.7, -2.9], "optB88-vdW": [-6.0, -4.6, -3.7, -3.0], "spread": [1.1, 0.9, 0.8, 0.7]}}]}, "notes_on_the_results": {"doubts": ["The layer is crowded, in that its weakest molecule gains 1.4 eV less than a lone one in r²SCAN+rVV10. Any one molecule's loss can relieve that, so a fast loss may only thin the layer."]}, "run_times": ["r²SCAN+rVV10 relaxation, with the learned potential PET-MAD choosing the steps, 7 runs (155 to 182 atoms): 250 to 889 s each on 16 vCPUs (AMD EPYC, Intel Xeon).", "r²SCAN+rVV10 single point, with a search for lower electronic states, 10 runs (155 to 182 atoms): 1,526 to 3,167 s each on 16 vCPUs (AMD EPYC, Intel Xeon).", "r²SCAN+rVV10 relaxation of a molecule in the DFT code, with the learned potential PET-MAD choosing the steps, 2 runs (4 to 27 atoms): 13 to 93 s each on 8 vCPUs (AMD EPYC).", "r²SCAN+rVV10 single point of a molecule in the DFT code, with a search for lower electronic states, 2 runs (4 to 27 atoms): 14 to 61 s each on 8 vCPUs (AMD EPYC).", "search for the step's paths with the learned potential PET-MAD and D3(BJ) (182 atoms): 8,728 s on 32 vCPUs (AMD EPYC).", "r²SCAN+rVV10 search for saddles and their ends in the DFT code, with the learned potential PET-MAD choosing the steps (182 atoms): 6,618 s on 16 vCPUs (AMD EPYC).", "anneals by molecular dynamics, and relaxations with a learned potential, and not DFT (155 atoms): 27 s on one shared H100.", "rev-vdW-DF2 single point of a molecule in the DFT code, with a search for lower electronic states, 2 runs (4 to 27 atoms): 10 to 89 s each on 8 vCPUs (AMD EPYC, Intel Xeon).", "optB88-vdW single point of a molecule in the DFT code, with a search for lower electronic states, 2 runs (4 to 27 atoms): 10 to 90 s each on 8 vCPUs (AMD EPYC, Intel Xeon).", "RPBE single point of a molecule in the DFT code, with a search for lower electronic states, 2 runs (4 to 27 atoms): 6 to 53 s each on 8 vCPUs (AMD EPYC, Intel Xeon).", "rev-vdW-DF2 single point, with a search for lower electronic states (178 atoms): 719 s on 16 vCPUs (AMD EPYC).", "optB88-vdW single point, with a search for lower electronic states (178 atoms): 644 s on 16 vCPUs (AMD EPYC).", "RPBE single point, with a search for lower electronic states (178 atoms): 601 s on 16 vCPUs (AMD EPYC).", "rev-vdW-DF2 single points on 4 structures in the DFT code, with a search for lower electronic states (182 atoms): 3,191 s on 16 vCPUs (AMD EPYC).", "optB88-vdW single points on 4 structures in the DFT code, with a search for lower electronic states (182 atoms): 9,551 s on 16 vCPUs (Intel Xeon).", "RPBE single points on 4 structures in the DFT code, with a search for lower electronic states (182 atoms): 9,822 s on 16 vCPUs (Intel Xeon).", "r²SCAN+rVV10 force constants by finite differences in the DFT code, 10 runs (155 to 182 atoms): 2,974 to 16,415 s each on 16 vCPUs (AMD EPYC, Intel Xeon).", "r²SCAN+rVV10 force constants by finite differences in the DFT code, 2 runs (4 to 27 atoms): 52 to 3,098 s each on 8 vCPUs (AMD EPYC, Intel Xeon)."]}